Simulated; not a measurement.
{"formula": "C15H13FN2S", "space_group": "P-1", "property": "electric field gradients and quadrupole couplings", "method": {"name": "r²SCAN+rVV10", "program": "dft", "known_error": "In our tests on 74 crystals, 83 quadrupole couplings of various elements lay typically 10% from the measured ones, and within 25% four times in five, though small ones can be far off."}, "notes": ["The gradients are for atoms at rest. Vzz is the tensor's principal value of largest size. A coupling is the size of eQVzz/h, for the isotope's tabulated quadrupole moment Q (Stone, IAEA, INDC(NDS)-0833, 2021). A site's number counts its element's sites in the structure's order.", "Our tests had no ²H, and no ¹⁴N in a molecule. Where water or a CH₃, NH₃ or NH₄ group turns, a measured coupling is an average, and can be far smaller.", "The remaining notes are on the crystal's structure and ground state.", "In a crystal of molecules, the gap in r²SCAN+rVV10 was typically 35 to 45% narrower than by G₀W₀ in our tests."], "caution": "Some of these results are doubtful; see the notes after them.", "structure": {"cell": {"a": 8.081, "b": 8.894, "c": 9.632, "alpha": 111.24, "beta": 103.06, "gamma": 95.91}, "sites": [["C", "2i", 0.0016, 0.1363, 0.1991], ["C", "2i", 0.0445, 0.7366, 0.9845], ["C", "2i", 0.064, 0.7528, 0.3929], ["C", "2i", 0.0805, 0.6052, 0.4068], ["C", "2i", 0.1112, 0.8366, 0.9156], ["C", "2i", 0.128, 0.3323, 0.0605], ["C", "2i", 0.1792, 0.2031, 0.2426], ["C", "2i", 0.1956, 0.8917, 0.4659], ["C", "2i", 0.236, 0.5967, 0.4987], ["C", "2i", 0.2997, 0.9139, 0.9686], ["C", "2i", 0.3505, 0.8801, 0.5555], ["C", "2i", 0.3731, 0.7334, 0.5729], ["C", "2i", 0.4174, 0.3505, 0.236], ["C", "2i", 0.4572, 0.2722, 0.3376], ["C", "2i", 0.4831, 0.3329, 0.7469], ["H", "2i", -0.0259, 0.4995, 0.3456], ["H", "2i", 0.0427, 0.9417, 0.7469], ["H", "2i", 0.1303, 0.7167, 0.0775], ["H", "2i", 0.1867, 0.4062, 0.0096], ["H", "2i", 0.1804, 1.0045, 0.4502], ["H", "2i", 0.2523, 0.4817, 0.5096], ["H", "2i", 0.3194, 1.029, 0.9524], ["H", "2i", 0.3565, 0.9395, 0.091], ["H", "2i", 0.3714, 0.8329, 0.9013], ["H", "2i", 0.3799, 0.6704, 0.2399], ["H", "2i", 0.4333, 0.2694, 0.8115], ["H", "2i", 0.4097, 0.2758, 0.6247], ["H", "2i", 0.4577, 0.9854, 0.6113], ["N", "2i", 0.2376, 0.3024, 0.1731], ["N", "2i", 0.3115, 0.1836, 0.3414], ["S", "2i", 0.4552, 0.5437, 0.8345], ["F", "2i", 0.0869, 0.2385, 0.697]], "relaxed_in": "r²SCAN+rVV10", "starting_structure": "a measured one from the Crystallography Open Database"}, "values": {"sites": {"C1": {"Vzz_1e21_V_per_m2": 2.07, "asymmetry": 0.41}, "C2": {"Vzz_1e21_V_per_m2": 2.09, "asymmetry": 0.11}, "C3": {"Vzz_1e21_V_per_m2": -4.52, "asymmetry": 0.82}, "C4": {"Vzz_1e21_V_per_m2": 2.37, "asymmetry": 0.19}, "C5": {"Vzz_1e21_V_per_m2": 3.01, "asymmetry": 0.22}, "C6": {"Vzz_1e21_V_per_m2": -2.86, "asymmetry": 0.03}, "C7": {"Vzz_1e21_V_per_m2": -2.56, "asymmetry": 0.27}, "C8": {"Vzz_1e21_V_per_m2": 2.57, "asymmetry": 0.22}, "C9": {"Vzz_1e21_V_per_m2": 2.94, "asymmetry": 0.04}, "C10": {"Vzz_1e21_V_per_m2": 0.78, "asymmetry": 0.11}, "C11": {"Vzz_1e21_V_per_m2": 2.95, "asymmetry": 0.04}, "C12": {"Vzz_1e21_V_per_m2": 2.17, "asymmetry": 0.52}, "C13": {"Vzz_1e21_V_per_m2": 2.72, "asymmetry": 0.45}, "C14": {"Vzz_1e21_V_per_m2": 1.81, "asymmetry": 0.86}, "C15": {"Vzz_1e21_V_per_m2": 2.77, "asymmetry": 0.2}, "H1": {"Vzz_1e21_V_per_m2": 2.85, "asymmetry": 0.06, "isotope": "2H", "quadrupole_coupling_size_MHz": 0.197, "highest_NQR_line_MHz": 0.151}, "H2": {"Vzz_1e21_V_per_m2": 2.86, "asymmetry": 0.08, "isotope": "2H", "quadrupole_coupling_size_MHz": 0.198, "highest_NQR_line_MHz": 0.152}, "H3": {"Vzz_1e21_V_per_m2": 2.92, "asymmetry": 0.08, "isotope": "2H", "quadrupole_coupling_size_MHz": 0.202, "highest_NQR_line_MHz": 0.155}, "H4": {"Vzz_1e21_V_per_m2": 2.84, "asymmetry": 0.09, "isotope": "2H", "quadrupole_coupling_size_MHz": 0.196, "highest_NQR_line_MHz": 0.151}, "H5": {"Vzz_1e21_V_per_m2": 2.83, "asymmetry": 0.08, "isotope": "2H", "quadrupole_coupling_size_MHz": 0.195, "highest_NQR_line_MHz": 0.15}, "H6": {"Vzz_1e21_V_per_m2": 2.84, "asymmetry": 0.06, "isotope": "2H", "quadrupole_coupling_size_MHz": 0.196, "highest_NQR_line_MHz": 0.15}, "H7": {"Vzz_1e21_V_per_m2": 2.81, "asymmetry": 0.04, "isotope": "2H", "quadrupole_coupling_size_MHz": 0.194, "highest_NQR_line_MHz": 0.148}, "H8": {"Vzz_1e21_V_per_m2": 2.79, "asymmetry": 0.04, "isotope": "2H", "quadrupole_coupling_size_MHz": 0.193, "highest_NQR_line_MHz": 0.146}, "H9": {"Vzz_1e21_V_per_m2": 2.8, "asymmetry": 0.02, "isotope": "2H", "quadrupole_coupling_size_MHz": 0.193, "highest_NQR_line_MHz": 0.146}, "H10": {"Vzz_1e21_V_per_m2": 2.83, "asymmetry": 0.04, "isotope": "2H", "quadrupole_coupling_size_MHz": 0.195, "highest_NQR_line_MHz": 0.148}, "H11": {"Vzz_1e21_V_per_m2": 2.81, "asymmetry": 0.05, "isotope": "2H", "quadrupole_coupling_size_MHz": 0.194, "highest_NQR_line_MHz": 0.148}, "H12": {"Vzz_1e21_V_per_m2": 2.69, "asymmetry": 0.03, "isotope": "2H", "quadrupole_coupling_size_MHz": 0.186, "highest_NQR_line_MHz": 0.141}, "H13": {"Vzz_1e21_V_per_m2": 2.87, "asymmetry": 0.05, "isotope": "2H", "quadrupole_coupling_size_MHz": 0.199, "highest_NQR_line_MHz": 0.152}, "N1": {"Vzz_1e21_V_per_m2": -3.34, "asymmetry": 0.2, "Vzz_axis": "at 89° to its shortest bond (to C)", "isotope": "14N", "quadrupole_coupling_size_MHz": 1.65, "highest_NQR_line_MHz": 1.32}, "N2": {"Vzz_1e21_V_per_m2": -6.79, "asymmetry": 0.41, "Vzz_axis": "at 52° to its shortest bond (to C)", "isotope": "14N", "quadrupole_coupling_size_MHz": 3.36, "highest_NQR_line_MHz": 2.86}, "S": {"Vzz_1e21_V_per_m2": -27.0, "asymmetry": 0.64, "isotope": "33S", "quadrupole_coupling_size_MHz": 45.3, "highest_NQR_line_MHz": 24.2}, "F": {"Vzz_1e21_V_per_m2": 27.2, "asymmetry": 0.17}}}, "ground_state": {"method": "r²SCAN+rVV10", "program": "dft", "energy_above_hull_meV_per_atom": 220, "magnetic_order": "none"}, "notes_on_the_results": {"notes": ["By Löwdin's projections, N1's p orbital along the axis of Vzz holds 1.42 electrons, and the two across it 1.21 each on average; N2's p orbital along the axis of Vzz holds 1.56 electrons, and the two across it 1.20 each on average. These counts move charge from anions to cations, so they compare only between sites with like neighbours, and to about 0.03 electron. In our tests such counts followed large changes of a gradient, but not always those of about 10%.", "Where the asymmetry is near 1, Vzz's sign and axis say little.", "The remaining notes are on the crystal's structure and ground state.", "Its volume ends 9% smaller and its cell's a ends 7% shorter than in the measured structure from which it began. The calculation leaves out thermal and zero-point expansion."]}, "run_times": {"this_property": ["r²SCAN+rVV10 single point with electric field gradients (64 atoms, 80 k-points): 44 s on 16 vCPUs (Intel Xeon).", "r²SCAN+rVV10 single point (64 atoms, 80 k-points): 27 s on 16 vCPUs (AMD EPYC).", "Together these used 19 vCPU-minutes."]}}